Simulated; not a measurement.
{"formula": "SbTe2Se6", "space_group": "C2/m", "property": "surface energy and work function", "of": {"face": "(1 0 -1)", "termination": "Se, with Se at 1.26 Å, Te at 1.99 Å, Se at 2.50 Å and Sb at 3.23 Å beneath it as cut"}, "method": {"name": "r²SCAN+rVV10 on a slab", "program": "dft", "known_error": "In our r²SCAN tests, work functions were 0.2 eV too low on average and up to 0.7 (37 faces of 16 crystals), and five elements' mean surface energies within 21% of measurement; compounds' are untested."}, "notes": ["The surface stress is rough: in our test on one face of a metal, it went from 0.8 to 1.9 N/m with the mesh and the thickness.", "Layers, chains or molecules can stay where the learned potential left them, with forces under the limit, so the outer atoms' moves are unsure.", "The cut isn't flat, but goes round some atoms.", "The cut breaks 3.0 Te–Se (2.80 Å) bonds per nm², for the two new faces together.", "The slab is bare and stoichiometric. A learned potential (PET-OMat) chose its cut and starting positions, from which r²SCAN+rVV10 relaxed it. A reconstruction may have been missed, and no other thickness was tried.", "The values leave out spin–orbit coupling."], "structure": {"cell": {"a": 16.924, "b": 3.878, "c": 7.674, "beta": 102.02}, "sites": [["Sb", "2a", 0, 0, 0], ["Te", "4i", 0.3335, 0, 0.6676], ["Se", "4i", 0.1696, 0, 0.0714], ["Se", "4i", 0.1643, 0, 0.598], ["Se", "4i", 0.496, 0, 0.2605]], "relaxed_in": "r²SCAN+rVV10", "starting_structure": "a calculated one from the Alexandria database", "slab": {"atoms": 27, "thickness_A": 11.2, "surface_cell": {"a": 3.88, "b": 17.07, "gamma": 90.0}}}, "values": {"surface_energy_J_per_m2": 0.32, "work_function_eV": 5.58, "tensile_surface_stress_averaged_over_directions_N_per_m": 0.2, "outer_atoms_move_out_from_slab_middle_A": {"Se": -0.11}}, "ground_state": {"method": "r²SCAN+rVV10", "program": "dft", "energy_above_hull_meV_per_atom": 35, "magnetic_order": "none"}, "run_times": {"this_property": ["The learned potential PET-OMat, first guess at the structure, which DFT may not use (9 atoms): 13 s on 4 vCPUs (AMD EPYC).", "The learned potential PET-OMat, screening and relaxations of candidate slabs, 3 runs (at most 112 atoms): from 43 s (1 face) to 3.3 min (16 faces) on 16 vCPUs (Intel Xeon), summing to 5.2 min.", "r²SCAN+rVV10 relaxation in a fixed cell (18 atoms, 40 k-points, cell with vacuum, 4 steps): 55 s on 4 vCPUs (AMD EPYC 9R45).", "r²SCAN+rVV10 relaxation in a fixed cell, 3 runs (27 atoms, 30 k-points, cell with vacuum): from 76 s (8 steps) to 2.7 min (10 steps) on 16 vCPUs (Intel Xeon), summing to 5.5 min.", "r²SCAN+rVV10 single point (18 atoms, 84 k-points, cell with vacuum): 3.1 min on 4 vCPUs (Intel Xeon Platinum 8375C).", "r²SCAN+rVV10 single point, 6 runs: from 36 s (9 atoms, 924 k-points) to 79 s (27 atoms, 56 k-points, cell with vacuum) on 16 vCPUs, summing to 5.6 min.", "Together these used 4.6 vCPU-hours.", "These runs were for 4 cuts of its faces together."]}}